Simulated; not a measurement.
{"formula": "Sr3CaIr2O9", "space_group": "P2_1/c", "property": "Bader charges", "method": {"name": "r²SCAN, with Bader's analysis of the density", "program": "our DFT code", "known_error": "In our tests on over 100 crystals, our DFT code's and VASP's mean charges of an element differed by 0.01 e in the median, and by about 0.3 e at most, in perchlorates, where our DFT code's match a calculation with all the electrons."}, "notes": ["Sites are numbered by element in the order of the structure's list, and are given only where an element's atoms differ by 0.05 e or more.", "A Bader charge is not an oxidation state: in a salt it's usually smaller, and in an alloy it also counts how the atoms share the space.", "Our own script averages the atoms' charges, and gives any maximum of the density on a bond between two like atoms of a non-metal or metalloid to those atoms.", "Electrons between the atoms, as in an electride, count as an atom's unless the density has a maximum there.", "The values leave out spin–orbit coupling.", "The remaining notes are on the crystal's structure and ground state.", "Without a U, r²SCAN can turn an insulating oxide or halide with moments into a metal.", "The magnetic orders were compared without spin–orbit coupling, which is strong on Ir, and can change which is lowest.", "r²SCAN can give a metal moments that are too large, or that the real one lacks, and can choose the wrong order."], "caution": "The crystal's structure or ground state is in some doubt; see the notes after the results.", "structure": {"cell": {"a": 13.998, "b": 5.72, "c": 9.877, "beta": 89.95}, "sites": [["Sr", "4e", 0.0789, 0.034, 0.6686], ["Sr", "4e", 0.2521, 0.5342, 0.496], ["Sr", "4e", 0.4168, 0.0318, 0.3339], ["Ca", "2a", 0, 0, 0], ["Ca", "2b", 0.5, 0, 0], ["Ir", "4e", 0.1717, 0.5013, 0.8315], ["Ir", "4e", 0.3276, 0.0024, 0.665], ["O", "4e", 0.0712, 0.1971, 0.3986], ["O", "4e", 0.0947, 0.7308, 0.3744], ["O", "4e", 0.1147, 0.0125, 0.1559], ["O", "4e", 0.2255, 0.512, 0.0221], ["O", "4e", 0.2497, 0.2158, 0.7852], ["O", "4e", 0.2749, 0.7148, 0.7605], ["O", "4e", 0.3832, 0.2321, 0.0774], ["O", "4e", 0.4056, 0.6983, 0.0548], ["O", "4e", 0.4272, 0.0117, 0.799]], "relaxed_in": "r²SCAN", "starting_structure": "a measured one from the Crystallography Open Database"}, "values": {"mean_charges_e": {"Sr": 1.63, "Ca": 1.55, "Ir": 2.02, "O": -1.16}, "charges_of_unlike_sites_e": {"O1": -1.19, "O2": -1.18, "O3": -1.18, "O4": -1.13, "O5": -1.13, "O6": -1.13, "O7": -1.18, "O8": -1.18, "O9": -1.19}, "mean_basin_volumes_Å3": {"Sr": 16.2, "Ca": 10.5, "Ir": 11.2, "O": 12.9}}, "ground_state": {"method": "r²SCAN", "program": "our DFT code", "energy_above_hull_meV_per_atom": 6, "magnetic_order": "ferromagnetic", "kind_of_order_is_decided_in_this_method": false}, "notes_on_the_results": {"notes": ["The remaining notes are on the crystal's structure and ground state.", "The magnetic order is undecided, since the lowest states are too close to rank with confidence.", "By the formula's charges, its Ir has four 5d electrons, and in an octahedron spin–orbit coupling usually leaves such an ion with no moment (J = 0). So the real crystal may well have no moments on Ir, and no order of them. In our tests K₂OsBr₆ and Ba₂YIrO₆ kept their moments even with the coupling, though both are really non-magnetic (Warzanowski et al., doi:10.1103/PhysRevB.108.125120, 2023; and Hammerath et al., arXiv:1707.06027, 2017)."]}, "run_times": {"this_property": ["Our DFT code, r²SCAN single point with Bader charges (60 atoms, 120 k-points, spin-polarised): 6.0 min on 16 vCPUs (AMD EPYC)."]}}